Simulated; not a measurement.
{"formula": "La3Mg2Sn4", "space_group": "C2/m", "property": "Bader charges", "method": {"name": "r²SCAN, with Bader's analysis of the density", "program": "our DFT code", "known_error": "In our tests on over 100 crystals, our DFT code's and VASP's mean charges of an element differed by 0.01 e in the median, and by about 0.3 e at most, in perchlorates, where our DFT code's match a calculation with all the electrons."}, "notes": ["Sites are numbered by element in the order of the structure's list, and are given only where an element's atoms differ by 0.05 e or more.", "A Bader charge is not an oxidation state: in a salt it's usually smaller, and in an alloy it also counts how the atoms share the space.", "Our own script averages the atoms' charges, and gives any maximum of the density on a bond between two like atoms of a non-metal or metalloid to those atoms.", "Electrons between the atoms, as in an electride, count as an atom's unless the density has a maximum there.", "The values leave out spin–orbit coupling."], "values": {"mean_charges_e": {"La": 1.36, "Mg": 1.45, "Sn": -1.74}, "charges_of_unlike_sites_e": {"La1": 1.45, "La2": 1.31, "Sn1": -2.2, "Sn2": -1.29}, "mean_basin_volumes_Å3": {"La": 26.1, "Mg": 7.7, "Sn": 41.6}}, "structure": {"cell": {"a": 12.635, "b": 4.675, "c": 9.507, "beta": 112.15}, "sites": [["La", "2a", 0, 0, 0], ["La", "4i", 0.3794, 0, 0.3117], ["Mg", "4i", 0.3086, 0, 0.6435], ["Sn", "4i", 0.0823, 0, 0.3896], ["Sn", "4i", 0.2893, 0, 0.9369]], "relaxed_in": "r²SCAN", "starting_structure": "a calculated one from the Alexandria database"}, "ground_state": {"method": "r²SCAN", "program": "our DFT code", "energy_above_hull_meV_per_atom": 27, "magnetic_order": "none"}, "run_times": {"this_property": ["Our DFT code, r²SCAN single point with Bader charges (9 atoms, 432 k-points): 21 s on 16 vCPUs (AMD EPYC)."]}}